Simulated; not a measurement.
{"formula": "K2Ni(SO4)2·6H2O", "space_group": "P2_1/c", "property": "refractive index and optical absorption", "method": {"name": "r²SCAN+U by independent particles, moved to HSE06's gap, without excitons, local fields, phonons or spin–orbit coupling", "program": "dft", "known_error": "We have no test on magnets, and in our tests on 54 other crystals with direct gaps over 1.2 eV, it missed the refractive index measured below the gap by 3% on average."}, "notes": ["In a magnet one shift for all transitions is crude, and those within an ion's own shell, which colour many such crystals, are missing.", "The onsets share the error of HSE06's gap. In our tests on 44 magnetic insulators of 3d metals, HSE06 missed the measured gap, mostly an edge of absorption, by 0.7 eV on average, and was usually too wide.", "The remaining notes are on the crystal's structure and ground state.", "In our tests on oxides of divalent Mn or Ni, the gap in r²SCAN with a U was mostly too narrow, by up to 1.8 eV.", "r²SCAN+U can choose the wrong magnetic order, or give one to a crystal that really has none."], "caution": "Some of these results are doubtful; see the notes after them.", "values": {"refractive_index_at_long_wavelengths": 1.51, "electronic_permittivity": 2.28, "refractive_index_at_589_nm": 1.52, "refractive_index_at_589_nm_by_polarisation": {"nearly perpendicular to the bc plane": 1.51, "along b": 1.52, "at 3° from c": 1.53}, "birefringence_at_long_wavelengths": 0.013, "birefringence_at_589_nm": 0.013, "abbe_number": 83, "onset_of_direct_absorption_at_1_per_μm_eV": 6.73, "onset_above_band_gap_eV": 0.43, "onset_of_direct_absorption_at_10_per_μm_eV": 8.92, "direct_absorption_at_589_nm_per_μm": 0, "efficiency_of_an_ideal_solar_cell_0.5_μm_thick_by_direct_absorption_percent": 0.0}, "measured": ["Measured: refractive index 1.484 (monoclinic, at 589 nm, least principal value).", "Measured: refractive index 1.505 (monoclinic, at 589 nm, greatest principal value).", "Measured: refractive index 1.4916 (at 589 nm, middle principal value).", "Measured: refractive index 1.5026 (single crystal, at 656 nm, greatest principal value).", "Measured: size of the birefringence 0.0215 (monoclinic Tutton's salt, single crystal, at 589 nm)."], "structure": {"cell": {"a": 6.13, "b": 12.103, "c": 8.922, "beta": 104.7}, "sites": [["K", "4e", 0.3448, 0.157, 0.6357], ["Ni", "2a", 0, 0, 0], ["H", "4e", 0.0012, 0.6893, 0.6398], ["H", "4e", 0.0728, 0.5992, 0.7691], ["H", "4e", 0.0886, 0.123, 0.2518], ["H", "4e", 0.3182, 0.0863, 0.2174], ["H", "4e", 0.3407, 0.5572, 0.4012], ["H", "4e", 0.3293, 0.6448, 0.5279], ["S", "4e", 0.2768, 0.633, 0.0874], ["O", "4e", 0.0351, 0.1144, 0.8317], ["O", "4e", 0.0536, 0.6713, 0.1047], ["O", "4e", 0.1645, 0.1118, 0.1687], ["O", "4e", 0.2497, 0.5714, 0.9411], ["O", "4e", 0.3016, 0.5664, 0.5005], ["O", "4e", 0.3845, 0.5593, 0.2185], ["O", "4e", 0.4268, 0.7298, 0.0895]], "relaxed_in": "r²SCAN+U (U = 2.4 eV on Ni)", "starting_structure": "a measured one from the Crystallography Open Database"}, "ground_state": {"method": "r²SCAN+U", "program": "dft", "energy_above_hull_meV_per_atom": 0, "magnetic_order": "ferromagnetic", "kind_of_order_is_decided_in_this_method": false}, "notes_on_the_results": {"notes": ["Every transition is moved up by 1.23 eV, which makes the least direct gap 6.47 eV, as in HSE06. The band gap in HSE06 is 6.31 eV, and without a phonon or the flip of a spin nothing is absorbed between the two.", "The transition across r²SCAN+U's least direct gap, at Γ, is forbidden or nearly so: its Kane energy 2|p|²/m is under 0.01 eV. The first transition at that point whose mean Kane energy is 1 eV or more lies 1.64 eV higher.", "Some polarisation reaches 1 per μm at 6.58 eV, but from 7.01 to 7.35 eV none does, and only at 7.55 eV do they all. The first polarisation lies nearly perpendicular to the ab plane and the last at 13° from a, 71° apart. In between, the strongest absorption falls back to 0.08 per μm, at 7.15 eV.", "Up to 13 eV, the mean ε₂, smoothed, has a peak of 2.3 at 10.7 eV.", "A weaker band lies below the main absorption, and the onset at 1 per μm may be either's.", "The remaining notes are on the crystal's structure and ground state.", "The magnetic order is undecided, since the lowest states are too close to rank with confidence."]}, "run_times": {"this_property": ["HSE06 single point with band energies (62 atoms, 12 k-points, bands at 7 k-points, spin-polarised): 90 s on 32 vCPUs (AMD EPYC).", "r²SCAN+U single point with independent-particle optics, 2 runs (62 atoms, 72 k-points, spin-polarised): 2.5 min (1 k-point for the optics, 112 empty bands) and 28 min (163 empty bands) on 16 vCPUs (AMD EPYC).", "Together these used 8.9 vCPU-hours."]}}